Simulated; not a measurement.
{"formula": "Cu2MgSiSe4", "space_group": "I-42m", "property": "refractive index and optical absorption", "method": {"name": "r²SCAN by independent particles, moved to HSE06's gap, without excitons, local fields, phonons or spin–orbit coupling", "program": "dft", "known_error": "In our tests on 54 crystals with direct gaps over 1.2 eV, it missed the refractive index measured below the gap by 3% on average, while Abbe numbers were about a quarter too high, and absorption near the edge was often only half the measured."}, "notes": ["The onsets share the error of HSE06's gap. In our tests on 80 compounds of Cu or Ag, HSE06 missed the measured gap by 0.35 eV on average, and was usually too narrow.", "The remaining notes are on the crystal's structure and ground state.", "r²SCAN puts Cu's and Ag's filled d levels too high, so such a compound's gap is typically 0.6 to 1.1 eV too narrow, and can close."], "caution": "Some of these results are doubtful; see the notes after them.", "values": {"refractive_index_at_long_wavelengths": 2.57, "electronic_permittivity": 6.62, "refractive_index_at_589_nm": 2.86, "refractive_index_at_589_nm_by_polarisation": {"across c": 2.82, "along c": 2.93}, "birefringence_at_long_wavelengths": 0.09, "birefringence_at_589_nm": 0.118, "abbe_number": null, "onset_of_direct_absorption_at_1_per_μm_eV": 2.07, "onset_above_band_gap_eV": 0.07, "onset_of_direct_absorption_at_10_per_μm_eV": 2.99, "direct_absorption_at_589_nm_per_μm": 1.2, "efficiency_of_an_ideal_solar_cell_0.5_μm_thick_by_direct_absorption_percent": 19.9}, "structure": {"cell": {"a": 5.681, "c": 10.869}, "sites": [["Cu", "4d", 0, 0.5, 0.25], ["Mg", "2a", 0, 0, 0], ["Si", "2b", 0, 0, 0.5], ["Se", "8i", 0.228, 0.228, 0.3718]], "relaxed_in": "r²SCAN", "starting_structure": "a calculated one from the Open Quantum Materials Database"}, "ground_state": {"method": "r²SCAN", "program": "dft", "energy_above_hull_meV_per_atom": 15, "magnetic_order": "none"}, "notes_on_the_results": {"notes": ["Every transition is moved up by 0.77 eV, which makes the least direct gap 2.01 eV, as in HSE06. That is also its band gap.", "The transition across r²SCAN's least direct gap, at Γ, is allowed: its Kane energy 2|p|²/m is 2.81 eV, as a mean over polarisations (4.2 across c and 0.00 along c). That is summed over the 2 transitions within about 0.03 eV of the lowest.", "Some polarisation reaches 1 per μm at 2.04 eV, and at 2.24 eV all of them do, a spread of 0.20 eV. By axis, it is first reached at 2.04 eV across c and 2.24 eV along c.", "Up to 9 eV, the mean ε₂, smoothed, has peaks of 3.5 at 3.4 eV, 8.4 at 4.9 eV, 9.6 at 7.6 eV and 7.8 at 8.5 eV.", "Light of 589 nm lies above the direct gap, so the index there is the real part of a complex one, which we haven't tested and which can change fast with the wavelength. The mean index rises by 0.1674 from 656 to 486 nm, for an Abbe number of 11.1, which doesn't count, since the crystal absorbs at or near those wavelengths.", "Sunlight (AM1.5G) offers 14.4 mA/cm² above the band gap of 2.01 eV, of which a film 500 nm thick on a mirror, with no reflection at its front, absorbs 12.7. With only the radiative loss of a perfect absorber with that gap, a film's efficiency would be 19.9%."]}, "run_times": {"this_property": ["HSE06 single point with band energies (8 atoms, 5×5×5 k-mesh, bands at 2 k-points): 36 s on 16 vCPUs (AMD EPYC).", "r²SCAN single point with independent-particle optics, 2 runs (8 atoms, 5×5×5 k-mesh): 16 s (1 k-point for the optics, 13 empty bands) and 81 s (34 empty bands) on 4 vCPUs (AMD EPYC).", "Together these used 16 vCPU-minutes."]}}